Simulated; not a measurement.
{"series": "added X (10.3 per nm², or 3/4 for each (1×1) cell of the unreconstructed face), on bare Au(111)", "what_changes": "the halogen X", "about": "These values are gathered from the members' own records, and the series may have further members that aren't given here. A pair of members is compared in the methods that have both. The methods disagree on it if two put it in opposite orders, each by more than any stated margin, and it's otherwise too close to tell if one is within that margin. Signs are counted likewise. A percentage is null where the mean size is within the margin. Agreement between methods doesn't show that they're right.", "quantities": [{"quantity": "the mean energy of 1/2 X₂(g) → X(surface), in eV", "methods_and_checks": ["r²SCAN+rVV10, on the lowest structures that a search on learned potentials and DFT's relaxations found. A mean or a change counts from the starting surface. RPBE and rev-vdW-DF2 are single points on the r²SCAN+rVV10 structures and lattice, and of those only rev-vdW-DF2 has dispersion. The cell keeps the untreated lattice, so a modified layer can be strained. Energies have no zero-point, thermal or spin–orbit terms, and none is a barrier. Against measurements, r²SCAN+rVV10 overbound atoms on metals by a mean 12% of their bonds (28% for halogens), where RPBE erred by 5%, and its shifts of levels were off by 38%. Both missed our marks."], "members": [{"member": "F", "note": "Back bonds broken in the cell: 11. Added atoms that lie beneath a neighbour: 0. Atoms other than H, N, O, S and halogens that lie over 1.2 Å from the starting places that they best match: 2 Au (up to 2.4 Å; 2 lifted by over 1.5 Å, and at most 2.1).", "r²SCAN+rVV10": -1.82, "RPBE": -1.33, "rev-vdW-DF2": -1.6}, {"member": "Cl", "note": "Back bonds broken in the cell: 9. Added atoms that lie beneath a neighbour: 2. Atoms other than H, N, O, S and halogens that lie over 1.2 Å from the starting places that they best match: 1 Au (up to 5.5 Å; 1 lifted by over 1.5 Å, and at most 3.6).", "r²SCAN+rVV10": -1.0, "RPBE": -0.41, "rev-vdW-DF2": -0.82}], "agreement": {"margin": 0.03, "all methods": {"on_each_member's_sign": {"agree": 2, "disagree": 0}, "on_each_pair's_order": {"agree": 1, "disagree": 0}}, "RPBE against r²SCAN+rVV10": {"on_each_member's_sign": {"agree": 2, "disagree": 0}, "on_each_pair's_order": {"agree": 1, "disagree": 0}, "mean_difference": 0.54, "mean_absolute_difference_as_percent_of_the_mean_size": 38.3, "mean_absolute_difference_in_changes_between_members_as_percent_of_their_mean_size": 12.2}, "rev-vdW-DF2 against r²SCAN+rVV10": {"on_each_member's_sign": {"agree": 2, "disagree": 0}, "on_each_pair's_order": {"agree": 1, "disagree": 0}, "mean_difference": 0.2, "mean_absolute_difference_as_percent_of_the_mean_size": 14.2, "mean_absolute_difference_in_changes_between_members_as_percent_of_their_mean_size": 4.9}}}, {"quantity": "the change of the work function, in eV", "methods_and_checks": ["r²SCAN+rVV10, on the lowest structures that a search on learned potentials and DFT's relaxations found. A mean or a change counts from the starting surface. RPBE and rev-vdW-DF2 are single points on the r²SCAN+rVV10 structures and lattice, and of those only rev-vdW-DF2 has dispersion. The cell keeps the untreated lattice, so a modified layer can be strained. Energies have no zero-point, thermal or spin–orbit terms, and none is a barrier. Against measurements, r²SCAN+rVV10 overbound atoms on metals by a mean 12% of their bonds (28% for halogens), where RPBE erred by 5%, and its shifts of levels were off by 38%. Both missed our marks. A rebuilt layer's shift of levels depends on the structure that its search ended in, which all the methods share. In 76 such layers a second search moved it by a mean 22% (0.24 eV) in r²SCAN+rVV10, and by up to 2 eV, with a change of sign. It moved 78 plain overlayers' shifts by a mean 4%, and seven of those by 0.05 to 0.5 eV."], "members": [{"member": "F", "r²SCAN+rVV10": 1.51, "RPBE": 1.46, "rev-vdW-DF2": 1.41}, {"member": "Cl", "r²SCAN+rVV10": 1.94, "RPBE": 1.9, "rev-vdW-DF2": 1.68}], "agreement": {"margin": 0.03, "all methods": {"on_each_member's_sign": {"agree": 2, "disagree": 0}, "on_each_pair's_order": {"agree": 1, "disagree": 0}}, "RPBE against r²SCAN+rVV10": {"on_each_member's_sign": {"agree": 2, "disagree": 0}, "on_each_pair's_order": {"agree": 1, "disagree": 0}, "mean_difference": -0.045, "mean_absolute_difference_as_percent_of_the_mean_size": 2.6, "mean_absolute_difference_in_changes_between_members_as_percent_of_their_mean_size": 2.3}, "rev-vdW-DF2 against r²SCAN+rVV10": {"on_each_member's_sign": {"agree": 2, "disagree": 0}, "on_each_pair's_order": {"agree": 1, "disagree": 0}, "mean_difference": -0.18, "mean_absolute_difference_as_percent_of_the_mean_size": 10.4, "mean_absolute_difference_in_changes_between_members_as_percent_of_their_mean_size": 37.2}}}, {"quantity": "the energy to take off AuX₃(g), in eV", "methods_and_checks": ["r²SCAN+rVV10. Each value is one local removal from the lowest structure that a search found, with ligands from within 5 Å. What stays behind was only relaxed, so a value is an upper bound, and can jump by several eV between members with the atom that was within reach and how well its hole heals. All the methods share those structures, so their agreement doesn't make such a jump a trend in etching. None has been checked against a measurement. RPBE and rev-vdW-DF2 are single points on the r²SCAN+rVV10 structures and lattice, and of those only rev-vdW-DF2 has dispersion. The cell keeps the untreated lattice, so a modified layer can be strained. Energies have no zero-point, thermal or spin–orbit terms, and none is a barrier."], "members": [{"member": "F", "note": "Bonds cut: 1 Au–Au and 5 Au–F. It had 2 of its 3 ligands, but by the net change it left 1 of those behind, and took 2 from other atoms.", "r²SCAN+rVV10": 3.4, "RPBE": 1.37, "rev-vdW-DF2": 2.72}, {"member": "Cl", "note": "Bonds cut: 2 Au–Cl. It had 3 of its 3 ligands already.", "r²SCAN+rVV10": 2.23, "RPBE": 0.66, "rev-vdW-DF2": 1.92}], "agreement": {"margin": 0.03, "all methods": {"on_each_member's_sign": {"agree": 2, "disagree": 0}, "on_each_pair's_order": {"agree": 1, "disagree": 0}}, "RPBE against r²SCAN+rVV10": {"on_each_member's_sign": {"agree": 2, "disagree": 0}, "on_each_pair's_order": {"agree": 1, "disagree": 0}, "mean_difference": -1.8, "mean_absolute_difference_as_percent_of_the_mean_size": 63.9, "mean_absolute_difference_in_changes_between_members_as_percent_of_their_mean_size": 39.3}, "rev-vdW-DF2 against r²SCAN+rVV10": {"on_each_member's_sign": {"agree": 2, "disagree": 0}, "on_each_pair's_order": {"agree": 1, "disagree": 0}, "mean_difference": -0.495, "mean_absolute_difference_as_percent_of_the_mean_size": 17.6, "mean_absolute_difference_in_changes_between_members_as_percent_of_their_mean_size": 31.6}}}, {"quantity": "the energy to take off AuX(g), in eV", "methods_and_checks": ["r²SCAN+rVV10. Each value is one local removal from the lowest structure that a search found, with ligands from within 5 Å. What stays behind was only relaxed, so a value is an upper bound, and can jump by several eV between members with the atom that was within reach and how well its hole heals. All the methods share those structures, so their agreement doesn't make such a jump a trend in etching. None has been checked against a measurement. RPBE and rev-vdW-DF2 are single points on the r²SCAN+rVV10 structures and lattice, and of those only rev-vdW-DF2 has dispersion. The cell keeps the untreated lattice, so a modified layer can be strained. Energies have no zero-point, thermal or spin–orbit terms, and none is a barrier."], "members": [{"member": "F", "note": "Bonds cut: 1 Au–Au and 2 Au–F. It had 1 of its 1 ligand already.", "r²SCAN+rVV10": 3.2, "RPBE": 1.74, "rev-vdW-DF2": 2.71}, {"member": "Cl", "note": "Bonds cut: 8 Au–Au and 3 Au–Cl. It had 1 of its 1 ligand, but by the net change it left 1 of those behind, and took 1 from other atoms.", "r²SCAN+rVV10": 3.13, "RPBE": 0.87, "rev-vdW-DF2": 2.58}], "agreement": {"margin": 0.03, "all methods": {"on_each_member's_sign": {"agree": 2, "disagree": 0}, "on_each_pair's_order": {"agree": 1, "disagree": 0}}, "RPBE against r²SCAN+rVV10": {"on_each_member's_sign": {"agree": 2, "disagree": 0}, "on_each_pair's_order": {"agree": 1, "disagree": 0}, "mean_difference": -1.86, "mean_absolute_difference_as_percent_of_the_mean_size": 58.8, "mean_absolute_difference_in_changes_between_members_as_percent_of_their_mean_size": 1142.9}, "rev-vdW-DF2 against r²SCAN+rVV10": {"on_each_member's_sign": {"agree": 2, "disagree": 0}, "on_each_pair's_order": {"agree": 1, "disagree": 0}, "mean_difference": -0.52, "mean_absolute_difference_as_percent_of_the_mean_size": 16.4, "mean_absolute_difference_in_changes_between_members_as_percent_of_their_mean_size": 85.7}}}]}